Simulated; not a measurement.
{"formula": "La2O3", "space_group": "R-3c", "property": "lattice thermal conductivity", "of": {"temperature_K": 600}, "method": {"name": "the phonons' Boltzmann equation with three-phonon, four-phonon and isotope scattering, and wave-like tunnelling between branches, on forces from r²SCAN", "program": "The DFT code, phono3py 4.13 and FourPhonon 1.3, with our own scripts for the force constants", "known_error": "In our test of r²SCAN near 300 K on 7 crystals with such strongly damped phonons, it was typically a factor of 1.4 from the measured value, and mostly too low."}, "notes": ["The conductivity is a mean over directions, for the perfect lattice as it is at 0 K, whether or not that survives to this temperature.", "The force constants were fitted to the forces in 96 randomly displaced supercells, with Born charges found by perturbation theory with r²SCAN.", "The strongest bonds set the cubic forces' share, which says little of a loosely held atom.", "The carriers' medians are weighted by the heat that each mode carries, and that of the free path needn't be the product of the other two. These medians follow whichever modes still carry the heat, so more scattering can raise them.", "Branches are counted from the lowest at each wavevector.", "The phonons' mesh has 729 wavevectors, and a listed mode's share of the heat is that of all its equivalent wavevectors together. The modes nearest Γ also stand for the longer waves that the mesh misses, so their shares, and those of the lowest frequencies, depend on the mesh.", "Tunnelling between branches is in the conductivity, and is left out of the shares of the heat and of the medians.", "Wavevectors q are in the reciprocal axes of the conventional cell.", "The remaining notes are on the crystal's structure and ground state.", "The gap in r²SCAN is typically 20 to 30% too narrow, by our tests."], "caution": "Some of these results are doubtful; see the notes after them.", "structure": {"cell": {"a": 6.251, "c": 15.628}, "sites": [["La", "12c", 0, 0, 0.1374], ["O", "18e", 0.2856, 0, 0.25]], "relaxed_in": "r²SCAN", "starting_structure": "a calculated one from the Alexandria database"}, "values": {"conductivity_W_per_m_K": 2.8, "conductivity_by_axis_W_per_m_K": {"a": 3.0, "b": 3.0, "c": 2.4}, "isotopically_pure_conductivity_W_per_m_K": 2.8, "conductivity_in_100_nm_grains_W_per_m_K": 2.2, "conductivity_by_axis_within_one_100_nm_grain_W_per_m_K": {"a": 2.4, "b": 2.4, "c": 1.8}, "frequency_below_which_heat_is_carried_in_100_nm_grains_cm-1": {"50%": 61, "90%": 160}, "percent_of_heat_by_the_lowest_three_branches_in_100_nm_grains": 67, "lattice_thermal_diffusivity_mm2_per_s": 1.2, "isochoric_heat_capacity_MJ_per_m3_K": 2.27, "heat_carriers": {"median_free_path_nm": 22, "median_speed_km_per_s": 2.4, "median_lifetime_ps": 6.6, "percent_of_heat_capacity_that_carries_half_the_heat": 0.81}, "frequency_below_which_heat_is_carried_cm-1": {"50%": 49, "90%": 142}, "percent_of_heat_by_frequency_cm-1": {"0 to 25": 15, "25 to 50": 36, "50 to 75": 18, "75 to 100": 12, "100 to 125": 5, "125 to 150": 5, "150 to 175": 2, "175 to 200": 1, "200 to 225": 1, "over 225": 4}, "percent_of_heat_by_branch": {"1": 20, "2": 27, "3": 27, "4": 4, "5": 4, "6": 3, "7 to 30": 14}, "modes_that_carry_the_most_heat": [{"branch": 3, "at": "q = (1/9, 0, 0)", "equivalent_wavevectors": 6, "frequency_cm-1": 40, "speed_km_per_s": 5.7, "lifetime_ps": 13, "percent_of_heat": 6.2}, {"branch": 2, "at": "q = (1/9, 0, 0)", "equivalent_wavevectors": 6, "frequency_cm-1": 19, "speed_km_per_s": 2.7, "lifetime_ps": 36, "percent_of_heat": 3.9}, {"branch": 3, "at": "q = (1/9, 0, 1/3)", "equivalent_wavevectors": 6, "frequency_cm-1": 49, "speed_km_per_s": 5.1, "lifetime_ps": 10, "percent_of_heat": 3.6}, {"branch": 2, "at": "q = (0, 1/9, 1/3)", "equivalent_wavevectors": 6, "frequency_cm-1": 27, "speed_km_per_s": 2.8, "lifetime_ps": 34, "percent_of_heat": 3.5}, {"branch": 1, "at": "q = (0, 1/9, 1/3)", "equivalent_wavevectors": 6, "frequency_cm-1": 25, "speed_km_per_s": 2.4, "lifetime_ps": 41, "percent_of_heat": 3.2}, {"branch": 3, "at": "q = (0, 0, 1/3)", "equivalent_wavevectors": 2, "frequency_cm-1": 28, "speed_km_per_s": 3.8, "lifetime_ps": 35, "percent_of_heat": 2.9}, {"branch": 1, "at": "q = (1/9, 0, 0)", "equivalent_wavevectors": 6, "frequency_cm-1": 17, "speed_km_per_s": 2.5, "lifetime_ps": 31, "percent_of_heat": 2.7}, {"branch": 3, "at": "q = (1/9, 1/9, 1/3)", "equivalent_wavevectors": 12, "frequency_cm-1": 72, "speed_km_per_s": 4.9, "lifetime_ps": 4.6, "percent_of_heat": 2.4}], "heat_capacity_weighted_anharmonic_linewidth_percent_of_frequency": 7.1, "cubic_forces_at_classical_thermal_displacements_percent_of_harmonic": 22, "four_phonon_percent_of_heat_carrying_phonons_scattering": 8, "tunnelling_percent_of_conductivity": 18}, "ground_state": {"method": "r²SCAN", "program": "dft", "energy_above_hull_meV_per_atom": 51, "magnetic_order": "none"}, "notes_on_the_results": {"notes": ["The conductivity would be 7% higher without four-phonon scattering, and unchanged in the relaxation-time approximation.", "Our own correction for the longest sound waves, which phono3py's mesh samples poorly, gives 12% of the conductivity.", "The grains' walls are taken to scatter every phonon. The conductivity in grains includes 0.49 W/(m K) of tunnelling, which was calculated again with the walls' scattering added to the modes' widths. The values by axis within one grain include tunnelling.", "Tunnelling isn't calculated again for the mean values without four-phonon scattering and with one isotope of each element, but is held at 0.49 W/(m K).", "By the fitted force constants, the lowest optical mode at Γ is 111 cm⁻¹, moving the atoms mostly along c, with 100% of its kinetic energy on La; and the lowest mode of the waves that double the cell, at q = (0, 1/2, 1), is 59 cm⁻¹, with 87% of its kinetic energy on La and 13% on O. A mode can be low because its atoms are heavy, so these shares needn't show which atom is held most loosely.", "At 600 K its phonons are strongly damped. Heat then also shifts their frequencies, which is left out, and can change the value by a third or more.", "A separate calculation of its harmonic spectrum, by frozen waves, found no imaginary mode at its own wavevectors.", "The remaining notes are on the crystal's structure and ground state.", "The crystal lies 51 meV per atom above another structure of this formula, one from the Materials Project in space group P-3m1."]}, "run_times": {"this_property": ["Drawing of randomly displaced supercells: 1 s on 4 vCPUs (AMD EPYC).", "r²SCAN single point, 88 runs: from 11 s (30 atoms, 4 k-points) to 32 s (40 atoms, 2×2×2 k-mesh) on 4 vCPUs (AMD EPYC), summing to 30 min.", "r²SCAN single point, 12 runs (50 atoms): from 10 s (2×2×2 k-mesh) to 18 s (12 k-points) on 16 vCPUs (AMD EPYC), summing to 2.6 min.", "r²SCAN DFPT permittivity and Born charges with their ground state (10 atoms, 4×4×4 k-mesh, further k-points of its own for the field's response): 9 s on 16 vCPUs (AMD EPYC).", "phono3py and FourPhonon, phonon Boltzmann transport with three-phonon scattering and randomly sampled four-phonon processes, after a fit of force constants to given forces (10 atoms, 729 three-phonon q-points): 2.7 min on 16 vCPUs (AMD EPYC).", "Together these used 3.4 vCPU-hours."]}}